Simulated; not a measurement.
{"series": "The ions of MH2Me2, in the gas", "what_changes": "the central atom, M", "about": "These values are gathered from the members' own records, and the series may have further members that aren't given here. A pair of members is compared in the methods that have both. The methods disagree on it if two put it in opposite orders, each by more than any stated margin, and it's otherwise too close to tell if one is within that margin. Signs are counted likewise. A percentage is null where the mean size is within the margin. Agreement between methods doesn't show that they're right.", "quantities": [{"quantity": "the vertical ionisation energy, in eV", "methods_and_checks": ["Single points in PySCF, in a triple-zeta basis with diffuse functions (quadruple zeta for CCSD(T)), on ωB97X-D3(BJ) structures, with a shared spin–orbit shift and, unless the value is vertical, zero-point energy. A member may never have been made. The check that follows covers only the members that are marked as within it. On 58 measured vertical ionisation energies of main-group molecules (all closed-shell, and mostly halides, hydrides and organics), ωB97M-V is off by a mean of 0.14 eV (1.3%), which passes the limit of 3% that was set beforehand, as do its trends."], "members": [{"member": "SiH2Me2", "ωB97M-V": 11.11, "PBE0-D3(BJ)": 10.91, "r²SCAN-D4": 10.8, "B2GP-PLYP-D3(BJ)": 11.08, "CCSD(T)": 11.23}, {"member": "GeH2Me2", "ωB97M-V": 10.7, "PBE0-D3(BJ)": 10.54, "r²SCAN-D4": 10.44, "B2GP-PLYP-D3(BJ)": 10.68, "CCSD(T)": 10.8}, {"member": "SnH2Me2", "ωB97M-V": 10.16, "PBE0-D3(BJ)": 9.97, "r²SCAN-D4": 9.85, "B2GP-PLYP-D3(BJ)": 10.08, "CCSD(T)": 10.2}], "agreement": {"margin": 0.05, "all methods": {"on_each_member's_sign": {"agree": 3, "disagree": 0}, "on_each_pair's_order": {"agree": 3, "disagree": 0}}, "PBE0-D3(BJ) against ωB97M-V": {"on_each_member's_sign": {"agree": 3, "disagree": 0}, "on_each_pair's_order": {"agree": 3, "disagree": 0}, "mean_difference": -0.183, "mean_absolute_difference_as_percent_of_the_mean_size": 1.7, "mean_absolute_difference_in_changes_between_members_as_percent_of_their_mean_size": 4.2}, "r²SCAN-D4 against ωB97M-V": {"on_each_member's_sign": {"agree": 3, "disagree": 0}, "on_each_pair's_order": {"agree": 3, "disagree": 0}, "mean_difference": -0.293, "mean_absolute_difference_as_percent_of_the_mean_size": 2.8, "mean_absolute_difference_in_changes_between_members_as_percent_of_their_mean_size": 5.3}, "B2GP-PLYP-D3(BJ) against ωB97M-V": {"on_each_member's_sign": {"agree": 3, "disagree": 0}, "on_each_pair's_order": {"agree": 3, "disagree": 0}, "mean_difference": -0.0433, "mean_absolute_difference_as_percent_of_the_mean_size": 0.4, "mean_absolute_difference_in_changes_between_members_as_percent_of_their_mean_size": 6.3}, "CCSD(T) against ωB97M-V": {"on_each_member's_sign": {"agree": 3, "disagree": 0}, "on_each_pair's_order": {"agree": 3, "disagree": 0}, "mean_difference": 0.0867, "mean_absolute_difference_as_percent_of_the_mean_size": 0.8, "mean_absolute_difference_in_changes_between_members_as_percent_of_their_mean_size": 8.4}}}, {"quantity": "the adiabatic ionisation energy, in eV", "methods_and_checks": ["Single points in PySCF, in a triple-zeta basis with diffuse functions (quadruple zeta for CCSD(T)), on ωB97X-D3(BJ) structures, with a shared spin–orbit shift and, unless the value is vertical, zero-point energy. A member may never have been made. Each ion has the lowest form that any start reached. Other isomers weren't searched for, and may lie lower. The check that follows covers only the members that are marked as within it. On 34 measured adiabatic ionisation energies of main-group molecules (mostly small hydrides, halides and alkyls, and none of Ga, In, Sn or Zn), ωB97M-V is off by a mean of 0.16 eV (1.6%), which passes the limit of 3% that was set beforehand, as do its trends."], "members": [{"member": "SiH2Me2", "ωB97M-V": 9.98, "PBE0-D3(BJ)": 9.87, "r²SCAN-D4": 9.78, "B2GP-PLYP-D3(BJ)": 9.93, "CCSD(T)": 10.06}, {"member": "GeH2Me2", "ωB97M-V": 9.6, "PBE0-D3(BJ)": 9.52, "r²SCAN-D4": 9.44, "B2GP-PLYP-D3(BJ)": 9.58, "CCSD(T)": 9.72}, {"member": "SnH2Me2", "ωB97M-V": 9.15, "PBE0-D3(BJ)": 9.05, "r²SCAN-D4": 8.96, "B2GP-PLYP-D3(BJ)": 9.1, "CCSD(T)": 9.23}], "agreement": {"margin": 0.05, "all methods": {"on_each_member's_sign": {"agree": 3, "disagree": 0}, "on_each_pair's_order": {"agree": 3, "disagree": 0}}, "PBE0-D3(BJ) against ωB97M-V": {"on_each_member's_sign": {"agree": 3, "disagree": 0}, "on_each_pair's_order": {"agree": 3, "disagree": 0}, "mean_difference": -0.0967, "mean_absolute_difference_as_percent_of_the_mean_size": 1.0, "mean_absolute_difference_in_changes_between_members_as_percent_of_their_mean_size": 3.6}, "r²SCAN-D4 against ωB97M-V": {"on_each_member's_sign": {"agree": 3, "disagree": 0}, "on_each_pair's_order": {"agree": 3, "disagree": 0}, "mean_difference": -0.183, "mean_absolute_difference_as_percent_of_the_mean_size": 1.9, "mean_absolute_difference_in_changes_between_members_as_percent_of_their_mean_size": 4.8}, "B2GP-PLYP-D3(BJ) against ωB97M-V": {"on_each_member's_sign": {"agree": 3, "disagree": 0}, "on_each_pair's_order": {"agree": 3, "disagree": 0}, "mean_difference": -0.04, "mean_absolute_difference_as_percent_of_the_mean_size": 0.4, "mean_absolute_difference_in_changes_between_members_as_percent_of_their_mean_size": 3.6}, "CCSD(T) against ωB97M-V": {"on_each_member's_sign": {"agree": 3, "disagree": 0}, "on_each_pair's_order": {"agree": 3, "disagree": 0}, "mean_difference": 0.0933, "mean_absolute_difference_as_percent_of_the_mean_size": 1.0, "mean_absolute_difference_in_changes_between_members_as_percent_of_their_mean_size": 4.8}}}, {"quantity": "the peak of the total cross section for ionisation by electrons, in Å²", "methods_and_checks": ["The binary-encounter-Bethe (BEB) model, on PySCF's Hartree–Fock orbitals with its threshold moved to DFT's ionisation energy, or on G₀W₀'s levels from ωB97X-D3(BJ). Both have core potentials beyond Ne. On 13 measured peak cross sections of main-group molecules (etchants, CO2 and halides of Si, Ga, Ge and Sn), BEB on Hartree–Fock's levels is off by a mean of 1.54 Å² (20.6%), and it misses the limits that were set beforehand (20% in values, 50% in their differences, and 85% of those with the right sign). On those 13, BEB on G₀W₀'s levels is off by 22.7%, and misses the limits too. On 7 more (alcohols, oxides of nitrogen and C2H2), which are too few to judge, the two are off by 12.5% and 20.6%, or 16.1% and 19.5% with a rough value for SiMe4."], "members": [{"member": "SiH2Me2", "BEB on Hartree–Fock's levels": 9.81, "BEB on G₀W₀'s levels": 10.6}, {"member": "GeH2Me2", "BEB on Hartree–Fock's levels": 10.1, "BEB on G₀W₀'s levels": 10.9}, {"member": "SnH2Me2", "BEB on Hartree–Fock's levels": 10.7, "BEB on G₀W₀'s levels": 11.5}], "agreement": {"BEB on G₀W₀'s levels against BEB on Hartree–Fock's levels": {"on_each_member's_sign": {"agree": 3, "disagree": 0}, "on_each_pair's_order": {"agree": 3, "disagree": 0}, "mean_difference": 0.797, "mean_absolute_difference_as_percent_of_the_mean_size": 7.8, "mean_absolute_difference_in_changes_between_members_as_percent_of_their_mean_size": 1.1}}}, {"quantity": "the mean static electronic polarisability, in Å³", "methods_and_checks": ["ωB97M-V without its VV10 term, in PySCF, with all electrons in x2c-TZVPPall and diffuse functions. The polarisability is the electronic part alone, from the dipole in small static fields. The check that follows covers only the members that are marked as within it. On 16 measured polarisabilities (of hydrides, halides, three metallocenes and OsO4), ωB97M-V is off by a mean of 0.31 Å³ (3.6%), which passes the limit of 6% that was set beforehand, as do its trends."], "members": [{"member": "SiH2Me2", "ωB97M-V": 8.13}, {"member": "GeH2Me2", "ωB97M-V": 8.81}, {"member": "SnH2Me2", "ωB97M-V": 10.2}]}]}